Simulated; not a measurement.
{"series": "The ions of RuHₙ(PF3)3, in the gas", "what_changes": "the number of H ligands, n", "about": "These values are gathered from the members' own records, and the series may have further members that aren't given here. A pair of members is compared in the methods that have both. The methods disagree on it if two put it in opposite orders, each by more than any stated margin, and it's otherwise too close to tell if one is within that margin. Signs are counted likewise. A percentage is null where the mean size is within the margin. Agreement between methods doesn't show that they're right.", "quantities": [{"quantity": "the vertical ionisation energy, in eV", "methods_and_checks": ["Single points in PySCF, in a triple-zeta basis with diffuse functions (quadruple zeta for CCSD(T)), on ωB97X-D3(BJ) structures, with a shared spin–orbit shift and, unless the value is vertical, zero-point energy. A member may never have been made. The check that follows covers only the members that are marked as within it. On 24 measured vertical ionisation energies of transition metals' compounds (d⁰ and d¹⁰ halides and oxides, metallocenes and two carbonyls), ωB97M-V is off by a mean of 0.22 eV (2.3%), which passes the limit of 5% that was set beforehand, as do its trends."], "members": [{"member": "Ru(PF3)3", "note": "The triplet of Ru(PF3)3 lies too close to its singlet to be sure of its spin.", "ωB97M-V": 8.45, "PBE0-D3(BJ)": 8.44, "r²SCAN-D4": 8.35, "B2GP-PLYP-D3(BJ)": 8.8}, {"member": "RuH(PF3)3", "ωB97M-V": 8.17, "PBE0-D3(BJ)": 8.21, "r²SCAN-D4": 8.11, "B2GP-PLYP-D3(BJ)": 8.31}, {"member": "RuH2(PF3)3", "ωB97M-V": 9.7, "PBE0-D3(BJ)": 9.68, "r²SCAN-D4": 9.66, "B2GP-PLYP-D3(BJ)": 9.96}], "agreement": {"margin": 0.05, "all methods": {"on_each_member's_sign": {"agree": 3, "disagree": 0}, "on_each_pair's_order": {"agree": 3, "disagree": 0}}, "PBE0-D3(BJ) against ωB97M-V": {"on_each_member's_sign": {"agree": 3, "disagree": 0}, "on_each_pair's_order": {"agree": 3, "disagree": 0}, "mean_difference": 0.00333, "mean_absolute_difference_as_percent_of_the_mean_size": 0.3, "mean_absolute_difference_in_changes_between_members_as_percent_of_their_mean_size": 3.9}, "r²SCAN-D4 against ωB97M-V": {"on_each_member's_sign": {"agree": 3, "disagree": 0}, "on_each_pair's_order": {"agree": 3, "disagree": 0}, "mean_difference": -0.0667, "mean_absolute_difference_as_percent_of_the_mean_size": 0.8, "mean_absolute_difference_in_changes_between_members_as_percent_of_their_mean_size": 3.9}, "B2GP-PLYP-D3(BJ) against ωB97M-V": {"on_each_member's_sign": {"agree": 3, "disagree": 0}, "on_each_pair's_order": {"agree": 3, "disagree": 0}, "mean_difference": 0.25, "mean_absolute_difference_as_percent_of_the_mean_size": 2.8, "mean_absolute_difference_in_changes_between_members_as_percent_of_their_mean_size": 13.7}}}, {"quantity": "the adiabatic ionisation energy, in eV", "methods_and_checks": ["Single points in PySCF, in a triple-zeta basis with diffuse functions (quadruple zeta for CCSD(T)), on ωB97X-D3(BJ) structures, with a shared spin–orbit shift and, unless the value is vertical, zero-point energy. A member may never have been made. Each ion has the lowest form that any start reached. Other isomers weren't searched for, and may lie lower. The check that follows covers only the members that are marked as within it. On 23 measured adiabatic ionisation energies of transition metals' compounds (small oxides, carbonyls, Cp compounds and three monofluorides), ωB97M-V is off by a mean of 0.22 eV (2.9%), which passes the limit of 5% that was set beforehand, as do its trends."], "members": [{"member": "Ru(PF3)3", "note": "The triplet of Ru(PF3)3 lies too close to its singlet to be sure of its spin.", "ωB97M-V": 7.24, "PBE0-D3(BJ)": 7.3, "r²SCAN-D4": 7.38, "B2GP-PLYP-D3(BJ)": 7.66}, {"member": "RuH(PF3)3", "ωB97M-V": 7.21, "PBE0-D3(BJ)": 7.24, "r²SCAN-D4": 7.24, "B2GP-PLYP-D3(BJ)": 7.27}, {"member": "RuH2(PF3)3", "note": "RuH2(PF3)3⁺ has 1 new H–H contact at a bonding distance (0.82 Å). So this value isn't comparable with an intact ion's.", "ωB97M-V": 8.04, "PBE0-D3(BJ)": 8.02, "r²SCAN-D4": 8.11, "B2GP-PLYP-D3(BJ)": 8.23}], "agreement": {"margin": 0.05, "all methods": {"on_each_member's_sign": {"agree": 3, "disagree": 0}, "on_each_pair's_order": {"agree": 2, "disagree": 0, "too_close_to_tell": 1}}, "PBE0-D3(BJ) against ωB97M-V": {"on_each_member's_sign": {"agree": 3, "disagree": 0}, "on_each_pair's_order": {"agree": 2, "disagree": 0, "too_close_to_tell": 1}, "mean_difference": 0.0233, "mean_absolute_difference_as_percent_of_the_mean_size": 0.5, "mean_absolute_difference_in_changes_between_members_as_percent_of_their_mean_size": 9.6}, "r²SCAN-D4 against ωB97M-V": {"on_each_member's_sign": {"agree": 3, "disagree": 0}, "on_each_pair's_order": {"agree": 2, "disagree": 0, "too_close_to_tell": 1}, "mean_difference": 0.08, "mean_absolute_difference_as_percent_of_the_mean_size": 1.1, "mean_absolute_difference_in_changes_between_members_as_percent_of_their_mean_size": 13.3}, "B2GP-PLYP-D3(BJ) against ωB97M-V": {"on_each_member's_sign": {"agree": 3, "disagree": 0}, "on_each_pair's_order": {"agree": 2, "disagree": 0, "too_close_to_tell": 1}, "mean_difference": 0.223, "mean_absolute_difference_as_percent_of_the_mean_size": 3.0, "mean_absolute_difference_in_changes_between_members_as_percent_of_their_mean_size": 43.4}}}, {"quantity": "the adiabatic electron affinity, in eV", "methods_and_checks": ["Single points in PySCF, in a triple-zeta basis with diffuse functions (quadruple zeta for CCSD(T)), on ωB97X-D3(BJ) structures, with a shared spin–orbit shift and, unless the value is vertical, zero-point energy. A member may never have been made. Each ion has the lowest form that any start reached. Other isomers weren't searched for, and may lie lower. The check that follows covers only the members that are marked as within it. On 36 measured adiabatic electron affinities of transition metals' compounds (mostly oxides and carbonyls, with only two halides), ωB97M-V is off by a mean of 0.20 eV (9.8%), which passes the limit of 12% that was set beforehand, as do its trends."], "members": [{"member": "Ru(PF3)3", "note": "The triplet of Ru(PF3)3 lies too close to its singlet to be sure of its spin.", "ωB97M-V": 2.54, "PBE0-D3(BJ)": 2.54, "r²SCAN-D4": 2.58, "B2GP-PLYP-D3(BJ)": 2.65}, {"member": "RuH(PF3)3", "ωB97M-V": 2.86, "PBE0-D3(BJ)": 2.84, "r²SCAN-D4": 2.87, "B2GP-PLYP-D3(BJ)": 3.2}, {"member": "RuH2(PF3)3", "ωB97M-V": 2.23, "PBE0-D3(BJ)": 2.27, "r²SCAN-D4": 2.36, "B2GP-PLYP-D3(BJ)": 2.4}], "agreement": {"margin": 0.05, "all methods": {"on_each_member's_sign": {"agree": 3, "disagree": 0}, "on_each_pair's_order": {"agree": 3, "disagree": 0}}, "PBE0-D3(BJ) against ωB97M-V": {"on_each_member's_sign": {"agree": 3, "disagree": 0}, "on_each_pair's_order": {"agree": 3, "disagree": 0}, "mean_difference": 0.00667, "mean_absolute_difference_as_percent_of_the_mean_size": 0.8, "mean_absolute_difference_in_changes_between_members_as_percent_of_their_mean_size": 9.5}, "r²SCAN-D4 against ωB97M-V": {"on_each_member's_sign": {"agree": 3, "disagree": 0}, "on_each_pair's_order": {"agree": 3, "disagree": 0}, "mean_difference": 0.06, "mean_absolute_difference_as_percent_of_the_mean_size": 2.4, "mean_absolute_difference_in_changes_between_members_as_percent_of_their_mean_size": 19.0}, "B2GP-PLYP-D3(BJ) against ωB97M-V": {"on_each_member's_sign": {"agree": 3, "disagree": 0}, "on_each_pair's_order": {"agree": 3, "disagree": 0}, "mean_difference": 0.207, "mean_absolute_difference_as_percent_of_the_mean_size": 8.1, "mean_absolute_difference_in_changes_between_members_as_percent_of_their_mean_size": 36.5}}}, {"quantity": "the peak of the total cross section for ionisation by electrons, in Å²", "methods_and_checks": ["The binary-encounter-Bethe (BEB) model, on PySCF's Hartree–Fock orbitals with its threshold moved to DFT's ionisation energy, or on G₀W₀'s levels from ωB97X-D3(BJ). Both have core potentials beyond Ne. On 1 measured peak cross section of a transition metal's compound, BEB on Hartree–Fock's levels is off by 0.30 Å² (2.0%), but that is too few to judge."], "members": [{"member": "Ru(PF3)3", "note": "The triplet of Ru(PF3)3 lies too close to its singlet to be sure of its spin.", "BEB on Hartree–Fock's levels": 19.7, "BEB on G₀W₀'s levels": 24.0}, {"member": "RuH(PF3)3", "BEB on Hartree–Fock's levels": 19.5, "BEB on G₀W₀'s levels": 23.9}, {"member": "RuH2(PF3)3", "BEB on Hartree–Fock's levels": 20.0, "BEB on G₀W₀'s levels": 24.2}], "agreement": {"BEB on G₀W₀'s levels against BEB on Hartree–Fock's levels": {"on_each_member's_sign": {"agree": 3, "disagree": 0}, "on_each_pair's_order": {"agree": 3, "disagree": 0}, "mean_difference": 4.3, "mean_absolute_difference_as_percent_of_the_mean_size": 21.8, "mean_absolute_difference_in_changes_between_members_as_percent_of_their_mean_size": 40.0}}}, {"quantity": "the mean static electronic polarisability, in Å³", "methods_and_checks": ["ωB97M-V without its VV10 term, in PySCF, with all electrons in x2c-TZVPPall and diffuse functions. The polarisability is the electronic part alone, from the dipole in small static fields. The check that follows covers only the members that are marked as within it. On 16 measured polarisabilities (of hydrides, halides, three metallocenes and OsO4), ωB97M-V is off by a mean of 0.31 Å³ (3.6%), which passes the limit of 6% that was set beforehand, as do its trends."], "members": [{"member": "Ru(PF3)3", "note": "The triplet of Ru(PF3)3 lies too close to its singlet to be sure of its spin.", "ωB97M-V": 16.3}, {"member": "RuH(PF3)3", "ωB97M-V": 16.1}, {"member": "RuH2(PF3)3", "ωB97M-V": 16.3}]}]}